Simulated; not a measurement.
{"formula": "AgZn2InTe4", "space_group": "I-42m", "property": "surface energy and band edges", "of": {"face": "(0 0 1)", "termination": "half a plane of Zn, with 2 Te at 1.46 Å beneath it as cut"}, "method": {"name": "r²SCAN+rVV10 on a slab, with HSE06 for the band edges that are marked so", "program": "dft", "known_error": "In our tests on ten faces, ionisation energies were on average 0.4 eV off in HSE06 and 0.8 in r²SCAN, and up to 1.1 and 1.7 too low (MgO), and seven faces' affinities 0.3 and 0.4 eV off on average, and up to 0.9 and 1.2; the surface energy is untested."}, "notes": ["The cut leaves half of one plane on each side, and a face that ends in a whole plane can have very different values.", "The cut breaks 10.2 Zn–Te (2.65 Å) bonds per nm², for the two new faces together.", "The slab is bare and stoichiometric. A learned potential (PET-OMat) chose its cut and starting positions, from which r²SCAN+rVV10 relaxed it, with its middle held. A reconstruction may have been missed.", "The remaining notes are on the crystal's structure and ground state.", "r²SCAN+rVV10 puts Cu's and Ag's filled d levels too high, so such a compound's gap is typically 0.6 to 1.1 eV too narrow, and can close.", "With spin–orbit coupling a gap in r²SCAN+rVV10 is usually too narrow, so it needn't be nearer the real one than the gap without."], "caution": "Some of these results are doubtful; see the notes after them.", "values": {"surface_energy_J_per_m2": 0.47, "ionisation_energy_eV": 5.07, "electron_affinity_eV": 4.0, "ionisation_energy_hse06_eV": 5.31, "electron_affinity_hse06_eV": 3.78, "gap_at_face_eV": 1.08, "tensile_surface_stress_averaged_over_directions_N_per_m": 0.0, "outer_atoms_move_out_from_slab_middle_A": {"Zn": -1.42}}, "structure": {"cell": {"a": 6.259, "c": 12.526}, "sites": [["Ag", "2a", 0, 0, 0], ["Zn", "4d", 0, 0.5, 0.25], ["In", "2b", 0, 0, 0.5], ["Te", "8i", 0.2472, 0.2472, 0.1335]], "relaxed_in": "r²SCAN+rVV10", "starting_structure": "a calculated one from the Materials Project", "slab": {"atoms": 24, "thickness_A": 18.8, "surface_cell": {"a": 6.26, "b": 6.26, "gamma": 90.0}}}, "ground_state": {"method": "r²SCAN+rVV10", "program": "dft", "energy_above_hull_meV_per_atom": 10, "magnetic_order": "none"}, "notes_on_the_results": {"notes": ["Relaxing moves Zn atoms by up to 1.4 Å, so the values are of a face that has rearranged, and may no longer end as it was cut.", "The values leave out spin–orbit coupling, which takes the crystal's gap from 1.08 to 0.84 eV, and can move both band edges."]}, "run_times": {"this_property": ["The learned potential PET-OMat, first guess at the structure, which DFT may not use (8 atoms): 7 s on 4 vCPUs (AMD EPYC).", "The learned potential PET-OMat, screening and relaxations of candidate slabs, 3 runs (at most 128 atoms): from 41 s (1 face) to 5.5 min (13 faces) on 16 vCPUs, summing to 7.3 min.", "r²SCAN+rVV10 single point, 6 runs (cell with vacuum): from 21 s (48 atoms, 2 k-points) to 67 s (64 atoms, 8 k-points) on 16 vCPUs (AMD EPYC), summing to 3.8 min.", "r²SCAN+rVV10 single point, 7 runs: from 7 s (8 atoms, 54 k-points) to 59 s (24 atoms, 9 k-points, cell with vacuum) on 4 vCPUs, summing to 3.2 min.", "r²SCAN+rVV10 relaxation in a fixed cell (24 atoms, 9 k-points, cell with vacuum, 5 steps): 1.9 min on 4 vCPUs (Intel Xeon Platinum 8375C).", "r²SCAN+rVV10 relaxation in a fixed cell, 5 runs (cell with vacuum): from 12 s (16 atoms, 9 k-points, 4 steps) to 2.1 min (64 atoms, 6 k-points, 4 steps) on 16 vCPUs (AMD EPYC), summing to 5.4 min.", "r²SCAN+rVV10 single point with band energies, 3 runs (cell with vacuum): from 29 s (24 atoms, 16 k-points, bands at 16 k-points) to 2.6 min (64 atoms, 8 k-points, bands at 14 k-points) on 16 vCPUs (AMD EPYC), summing to 4.5 min.", "r²SCAN+rVV10 single point with band energies, 2 runs (8 atoms, bands at 1 k-point): 11 s (32 k-points) and 13 s (75 k-points) on 4 vCPUs (AMD EPYC).", "HSE06 single point with band energies (8 atoms, 75 k-points, bands at 3 k-points): 67 s on 16 vCPUs (AMD EPYC).", "HSE06 single point, 2 runs (4 k-points, cell with vacuum): 3.0 min (16 atoms) and 6.9 min (24 atoms) on 16 vCPUs.", "HSE06 single point (48 atoms, 2 k-points, cell with vacuum): 12 min on 32 vCPUs (AMD EPYC).", "Together these used 15 vCPU-hours.", "These runs were for 3 cuts of its faces together."]}}